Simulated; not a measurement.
{"formula": "Ca2FeRhO6", "space_group": "P-1", "property": "Bader charges", "method": {"name": "r²SCAN+U (U = 2.5 eV on Fe), with Bader's analysis of the density", "program": "our DFT code", "known_error": "In our tests on over 100 crystals, our DFT code's and VASP's mean charges of an element differed by 0.01 e in the median, and by about 0.3 e at most, in perchlorates, where our DFT code's match a calculation with all the electrons."}, "notes": ["A Bader charge is not an oxidation state: in a salt it's usually smaller, and in an alloy it also counts how the atoms share the space.", "Our own script averages the atoms' charges, and gives any maximum of the density on a bond between two like atoms of a non-metal or metalloid to those atoms.", "Electrons between the atoms, as in an electride, count as an atom's unless the density has a maximum there.", "The remaining notes are on the crystal's structure and ground state.", "The crystal's structure is within 0.1 Å of space group C2/m.", "r²SCAN+U can choose the wrong magnetic order, or give one to a crystal that really has none."], "caution": "The crystal's structure or ground state is in some doubt; see the notes after the results.", "values": {"mean_charges_e": {"Ca": 1.62, "Fe": 1.93, "Rh": 1.8, "O": -1.16}, "mean_basin_volumes_Å3": {"Ca": 11.5, "Fe": 7.2, "Rh": 10.0, "O": 12.1}}, "structure": {"cell": {"a": 5.399, "b": 5.42, "c": 9.364, "alpha": 73.5, "beta": 73.66, "gamma": 60.81}, "sites": [["Ca", "2i", 0.1367, 0.1129, 0.6223], ["Ca", "2i", 0.3582, 0.3921, 0.8727], ["Fe", "1a", 0, 0, 0], ["Fe", "1h", 0.5, 0.5, 0.5], ["Rh", "2i", 0.2526, 0.2489, 0.2485], ["O", "2i", 0.1076, 0.5921, 0.0958], ["O", "2i", 0.143, 0.6511, 0.6496], ["O", "2i", 0.2262, 0.0293, 0.1249], ["O", "2i", 0.2864, 0.4618, 0.3723], ["O", "2i", 0.3431, 0.8536, 0.8446], ["O", "2i", 0.3968, 0.9018, 0.3992]], "relaxed_in": "r²SCAN+U (U = 2.5 eV on Fe)", "starting_structure": "a calculated one from the Alexandria database"}, "ground_state": {"method": "r²SCAN+U", "program": "our DFT code", "energy_above_hull_meV_per_atom": 26, "magnetic_order": "ferrimagnetic"}, "notes_on_the_results": {"notes": ["The remaining notes are on the crystal's structure and ground state.", "The crystal's relaxation began in space group R-3 with 10 atoms in the primitive cell, and didn't keep that symmetry.", "Another structure of this formula, one from Alexandria in space group P2_1/c, lies 19 meV per atom below the crystal.", "The crystal comes out as a metal with its U, which suits insulators: a U favours moments, and an order of charges or orbitals that would open a gap can be missed.", "The ground state leaves out spin–orbit coupling, which is strong on Rh, and can change or remove the moments, and with them the order and any gap."]}, "run_times": {"this_property": ["Our DFT code, r²SCAN+U single point with Bader charges (40 atoms, 250 k-points, spin-polarised): 3.5 min on 32 vCPUs (AMD EPYC)."]}}